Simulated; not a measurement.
{"formula": "C24H32CoN10O10", "space_group": "P-1", "property": "band gap", "method": {"name": "HSE06, without phonons or spin–orbit coupling", "program": "dft", "known_error": "In our tests on 44 magnetic insulators of 3d metals, HSE06 missed the measured gap, mostly an edge of absorption, by 0.7 eV on average, and was usually too wide."}, "notes": ["The least direct gap is taken within one spin.", "HSE06's band edges were sought on its k-mesh, at points where the ground state's bands lie at or near their edges, and where its own levels pointed to a narrower gap. So a place that symmetry doesn't fix is usually taken from those bands, and is only rough.", "Excitations within a partly filled d shell can absorb light far below this gap.", "Coordinates of k are in the reciprocal axes of the conventional cell.", "The remaining notes are on the crystal's structure and ground state.", "r²SCAN+rVV10 can choose the wrong magnetic order, or give one to a crystal that really has none."], "caution": "The crystal's structure or ground state is in some doubt; see the notes after the results.", "values": {"band_gap_eV": 3.48, "gap_type": "indirect, but nearly direct", "valence_top_at": "zone-boundary point k = (0.5, 0, 0)", "conduction_bottom_at": "near k = (0, 0.33, 0.17)", "least_direct_gap_eV": 3.5, "least_direct_gap_at": "Γ"}, "structure": {"cell": {"a": 8.658, "b": 9.212, "c": 9.747, "alpha": 104.32, "beta": 101.46, "gamma": 106.99}, "sites": [["Co", "1a", 0, 0, 0], ["C", "2i", 0.0669, 0.5167, 0.3509], ["C", "2i", 0.1158, 0.5817, 0.731], ["C", "2i", 0.1405, 0.6749, 0.3567], ["C", "2i", 0.1662, 0.4511, 0.4273], ["C", "2i", 0.1979, 0.3845, 0.0605], ["C", "2i", 0.287, 0.8413, 0.0994], ["C", "2i", 0.3098, 0.7584, 0.4346], ["C", "2i", 0.3332, 0.544, 0.5035], ["C", "2i", 0.3377, 0.2348, 0.1062], ["C", "2i", 0.3613, 0.0906, 0.1165], ["C", "2i", 0.366, 0.4785, 0.1071], ["C", "2i", 0.4596, 0.9079, 0.1585], ["O", "2i", 0.0256, 0.9559, 0.7803], ["O", "2i", 0.1678, 0.7274, 0.7397], ["O", "2i", 0.2056, 0.5119, 0.7847], ["O", "2i", 0.2349, 0.2127, 0.7157], ["O", "2i", 0.2539, 0.1119, 0.4296], ["N", "2i", 0.1808, 0.2323, 0.0604], ["N", "2i", 0.226, 0.9562, 0.0735], ["N", "2i", 0.4063, 0.6946, 0.5062], ["N", "2i", 0.453, 0.3814, 0.1355], ["N", "2i", 0.4958, 0.9339, 0.8319], ["H", "2i", 0.0847, 0.0774, 0.297], ["H", "2i", 0.0687, 0.8673, 0.7592], ["H", "2i", 0.0687, 0.7334, 0.3015], ["H", "2i", 0.0902, 0.4171, 0.0263], ["H", "2i", 0.1139, 0.3308, 0.4309], ["H", "2i", 0.1589, 0.1317, 0.7443], ["H", "2i", 0.2073, 0.3095, 0.7423], ["H", "2i", 0.2055, 0.7188, 0.0737], ["H", "2i", 0.2419, 0.1435, 0.5296], ["H", "2i", 0.3686, 0.1823, 0.4385], ["H", "2i", 0.3695, 0.8815, 0.4394], ["H", "2i", 0.4112, 0.4957, 0.5661], ["H", "2i", 0.3735, 0.8494, 0.7958], ["H", "2i", 0.4315, 0.6024, 0.1214], ["H", "2i", 0.4157, 0.5863, 0.8342], ["H", "2i", 0.4469, 0.1413, 0.8052]], "relaxed_in": "r²SCAN+rVV10", "starting_structure": "a measured one from the Crystallography Open Database"}, "ground_state": {"method": "r²SCAN+rVV10", "program": "dft", "energy_above_hull_meV_per_atom": 156, "band_gap_eV": 1.88, "magnetic_order": "ferromagnetic", "kind_of_order_is_decided_in_this_method": false}, "notes_on_the_results": {"notes": ["Both edges belong to the minority spin.", "The remaining notes are on the crystal's structure and ground state.", "Its volume ends 7% smaller than in the measured structure from which it began. The calculation leaves out thermal and zero-point expansion.", "The magnetic order is undecided, since the lowest states are too close to rank with confidence. The spins lie 8.7 Å or more apart and hardly couple, so they would be paramagnetic at all but the lowest temperatures."]}, "run_times": {"this_property": ["HSE06 single point with band energies (77 atoms, 18 k-points, bands at 8 k-points, spin-polarised): 2.5 min on 32 vCPUs (Intel Xeon)."]}}